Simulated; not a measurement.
{"formula": "C18H17BrO2S", "space_group": "P-1", "property": "band gap", "method": {"name": "HSE06, without phonons or spin–orbit coupling, but for the values that name the coupling", "program": "dft", "known_error": "In our tests on crystals of molecules or rare-gas atoms, HSE06's gap was 2 to 4.6 eV narrower than our G₀W₀'s and 3.8 narrower than one measured band gap, though 0.3 above one edge of absorption."}, "notes": ["Coordinates of k are in the reciprocal axes of the conventional cell."], "structure": {"cell": {"a": 6.063, "b": 10.932, "c": 12.661, "alpha": 69.9, "beta": 78.35, "gamma": 77.59}, "sites": [["C", "2i", 0.0037, 0.0741, 0.0985], ["C", "2i", 0.0127, 0.7621, 0.3923], ["C", "2i", 0.0316, 0.5953, 0.3102], ["C", "2i", 0.0736, 0.5793, 0.7135], ["C", "2i", 0.0843, 0.2778, 0.9552], ["C", "2i", 0.0831, 0.5052, 0.244], ["C", "2i", 0.1137, 0.6902, 0.7439], ["C", "2i", 0.1305, 0.6982, 0.3142], ["C", "2i", 0.1485, 0.6751, 0.0354], ["C", "2i", 0.1585, 0.15, 0.0215], ["C", "2i", 0.1607, 0.442, 0.613], ["C", "2i", 0.1883, 0.2708, 0.5342], ["C", "2i", 0.2288, 0.8763, 0.8888], ["C", "2i", 0.2741, 0.3787, 0.5358], ["C", "2i", 0.3046, 0.7503, 0.9585], ["C", "2i", 0.313, 0.194, 0.4564], ["C", "2i", 0.3515, 0.7311, 0.2429], ["C", "2i", 0.3901, 0.9564, 0.7993], ["H", "2i", 0.0241, 0.2852, 0.1932], ["H", "2i", 0.0625, 0.9752, 0.1509], ["H", "2i", 0.1268, 0.7768, 0.6684], ["H", "2i", 0.2054, 0.3388, 0.8978], ["H", "2i", 0.2037, 0.1882, 0.4001], ["H", "2i", 0.2729, 0.6631, 0.7803], ["H", "2i", 0.339, 0.1102, 0.0131], ["H", "2i", 0.3262, 0.8183, 0.1685], ["H", "2i", 0.3498, 0.9717, 0.7147], ["H", "2i", 0.3747, 0.0924, 0.5051], ["H", "2i", 0.3752, 0.0545, 0.8071], ["H", "2i", 0.4253, 0.4094, 0.4789], ["H", "2i", 0.441, 0.6496, 0.212], ["H", "2i", 0.4596, 0.752, 0.2918], ["H", "2i", 0.4589, 0.2391, 0.4047], ["H", "2i", 0.4845, 0.7093, 0.9528], ["H", "2i", 0.4331, 0.0915, 0.1972], ["O", "2i", 0.2225, 0.5488, 0.6265], ["O", "2i", 0.5014, 0.5065, 0.1214], ["S", "2i", 0.2569, 0.5083, 0.1141], ["Br", "2i", 0.1345, 0.9045, 0.4023]], "relaxed_in": "r²SCAN+rVV10", "starting_structure": "a measured one from the Crystallography Open Database"}, "values": {"band_gap_eV": 4.55, "gap_type": "indirect, but nearly direct", "valence_top_at": "zone-boundary point k = (0.5, 0, 0)", "conduction_bottom_at": "zone-boundary point k = (0.5, 0, 0.5)", "least_direct_gap_eV": 4.57, "least_direct_gap_at": "zone-boundary point k = (0.5, 0, 0)", "band_gap_with_spin_orbit_eV": 4.55}, "ground_state": {"method": "r²SCAN+rVV10", "program": "dft", "energy_above_hull_meV_per_atom": 193, "band_gap_eV": 3.77, "magnetic_order": "none"}, "notes_on_the_results": {"notes": ["At their nearest, the two edges' k-points lie 0.27 Å⁻¹ apart.", "Spin–orbit coupling doesn't change the gap in r²SCAN on this structure, and so is taken not to change HSE06's."]}, "run_times": {"this_property": ["HSE06 single point with band energies (78 atoms, 8 k-points, bands at 4 k-points): 38 s on 32 vCPUs (Intel Xeon).", "r²SCAN single point, 2 runs (78 atoms): 20 s (16 k-points) and 29 s (64 k-points) on 16 vCPUs.", "r²SCAN single point with band energies, 3 runs (78 atoms, 16 k-points): from 11 s (bands at 15 k-points) to 28 s (bands at 60 k-points) on 16 vCPUs (AMD EPYC), summing to 66 s.", "r²SCAN+SOC single point with band energies (78 atoms, 16 k-points, with a search for the band edges over many further k-points): 30 s on 16 vCPUs (AMD EPYC).", "Together these used 59 vCPU-minutes.", "Of these, the runs added for a study of the band edges with spin–orbit coupling (methods run: r²SCAN, r²SCAN+SOC) used 39 vCPU-minutes.", "A calculation may also rest on runs that weren't added for it."]}}